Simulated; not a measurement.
{"formula": "BiSe2", "space_group": "C2/m", "property": "refractive index and optical absorption", "method": {"name": "r²SCAN+rVV10 by independent particles, moved to HSE06's gap, without excitons, local fields, phonons or spin–orbit coupling", "program": "dft", "known_error": "In our test on PbTe, whose gap spin–orbit coupling nearly closes, this method falsely made it a solar cell of 28% efficiency."}, "notes": ["Local fields would lower the index and the absorption most for light polarised perpendicular to its layers. In our tests on four layered semiconductors, that index less the one within the layers was 0.2 to 0.6 too high, so a large birefringence may be half the real one, and a small one many times too small or of the wrong sign. If p, d or f levels of Bi form a band edge, spin–orbit coupling mixes them, which can brighten a weak or forbidden transition, though not one that parity forbids, and can shrink the spread between polarisations.", "The onsets share the error of HSE06's gap. In our tests on 56 compounds of Tl, Pb or Bi, HSE06 without spin–orbit coupling missed the measured gap by 0.5 eV on average, and was usually too wide.", "Coordinates of k are in the reciprocal axes of the conventional cell.", "The remaining notes are on the crystal's structure and ground state.", "The ground state's two gaps alone don't show whether spin–orbit coupling has inverted the bands.", "Without spin–orbit coupling, the gap in r²SCAN+rVV10 of a compound of Pb, Bi or Po can be far wider than the real one, as it is in PbTe and Bi₂Te₃.", "With spin–orbit coupling a gap in r²SCAN+rVV10 is usually too narrow, unless the bands are inverted, so it needn't be nearer the real one than the gap without."], "caution": "Some of these results are doubtful; see the notes after them.", "structure": {"cell": {"a": 11.213, "b": 4.103, "c": 8.035, "beta": 107.4}, "sites": [["Bi", "4i", 0.1013, 0, 0.3275], ["Se", "4i", 0.351, 0, 0.3911], ["Se", "4i", 0.3903, 0, 0.9299]], "relaxed_in": "r²SCAN+rVV10", "starting_structure": "a calculated one from the Alexandria database"}, "values": {"refractive_index_at_long_wavelengths": 3.53, "electronic_permittivity": 12.5, "refractive_index_at_589_nm": 4.36, "refractive_index_at_589_nm_by_polarisation": {"at 33° from c": 4.12, "at 50° from a": 4.38, "along b": 4.59}, "birefringence_at_long_wavelengths": 0.382, "birefringence_at_589_nm": 0.47, "abbe_number": null, "onset_of_direct_absorption_at_1_per_μm_eV": 1.18, "onset_above_band_gap_eV": 0.15, "onset_of_direct_absorption_at_10_per_μm_eV": 2.13, "direct_absorption_at_589_nm_per_μm": 9.1, "efficiency_of_an_ideal_solar_cell_0.5_μm_thick_by_direct_absorption_percent": 27.8}, "ground_state": {"method": "r²SCAN+rVV10", "program": "dft", "energy_above_hull_meV_per_atom": 37, "magnetic_order": "none"}, "notes_on_the_results": {"notes": ["Spin–orbit coupling takes much of HSE06's gap, so this spectrum, which lacks it, may be far from the real one.", "Every transition is moved up by 0.25 eV, which makes the least direct gap 1.08 eV, as in HSE06. The band gap in HSE06 is 1.03 eV, and without phonons nothing is absorbed between the two.", "The transition across r²SCAN+rVV10's least direct gap, at a point near k = (0.89, 0, −0.39), is weak: its Kane energy 2|p|²/m is 0.71 eV, as a mean over polarisations. The first transition at that point whose mean Kane energy is 1 eV or more lies 0.22 eV higher.", "Some polarisation reaches 1 per μm at 1.10 eV, and at 1.46 eV all of them do, a spread of 0.36 eV. The first polarisation lies at 29° from c and the last at 16° from a, 86° apart.", "Up to 8 eV, the mean ε₂, smoothed, has a peak of 21 at 3.3 eV.", "Light of 589 nm lies above the direct gap, so the index there is the real part of a complex one, which we haven't tested and which can change fast with the wavelength. The mean index rises by 0.5240 from 656 to 486 nm, for an Abbe number of 6.4, which doesn't count, since the crystal absorbs at or near those wavelengths.", "Sunlight (AM1.5G) offers 46.7 mA/cm² above the band gap of 1.03 eV, of which a film 500 nm thick on a mirror, with no reflection at its front, absorbs 41.1 by direct transitions. With only the radiative loss of a perfect absorber with that gap, a film's efficiency would be 27.8%.", "Spin–orbit coupling, which is left out, narrows the least direct gap by 0.63 eV, and may move the onsets by as much. The absorption at 589 nm could then be much stronger. A solar cell's efficiency could be far from this one.", "Spin–orbit coupling may invert these bands, which would make this spectrum's edge false.", "The remaining notes are on the crystal's structure and ground state.", "The crystal's relaxation moved far from the starting structure.", "The crystal's relaxation began in space group P-1 with 6 atoms in the primitive cell, and ended within 0.03 Å of the higher symmetry of space group C2/m.", "Another structure of this formula, one from the Materials Project in space group C2/m too but with its atoms arranged differently, lies 22 meV per atom below the crystal."]}, "run_times": {"this_property": ["HSE06 single point with band energies (6 atoms, 105 k-points, bands at 11 k-points): 31 s on 16 vCPUs (AMD EPYC).", "r²SCAN+rVV10 single point with independent-particle optics, 2 runs (6 atoms, 192 k-points): 36 s (1 k-point for the optics, 11 empty bands) and 12 min (32 empty bands) on 4 vCPUs (AMD EPYC).", "Together these used 59 vCPU-minutes."]}}